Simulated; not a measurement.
{"formula": "Y2Pt6B", "space_group": "P-3m1", "property": "Bader charges", "method": {"name": "r²SCAN, with Bader's analysis of the density", "program": "our DFT code", "known_error": "In our tests on over 100 crystals, our DFT code's and VASP's mean charges of an element differed by 0.01 e in the median, and by about 0.3 e at most, in perchlorates, where our DFT code's match a calculation with all the electrons."}, "notes": ["A Bader charge is not an oxidation state: in a salt it's usually smaller, and in an alloy it also counts how the atoms share the space.", "Our own script averages the atoms' charges, and gives any maximum of the density on a bond between two like atoms of a non-metal or metalloid to those atoms.", "Electrons between the atoms, as in an electride, count as an atom's unless the density has a maximum there.", "The values leave out spin–orbit coupling."], "values": {"mean_charges_e": {"Y": 1.84, "Pt": -0.68, "B": 0.42}, "mean_basin_volumes_Å3": {"Y": 12.8, "Pt": 19.5, "B": 5.7}}, "structure": {"cell": {"a": 5.753, "c": 5.165}, "sites": [["Y", "2d", "1/3", "2/3", 0.2206], ["Pt", "6i", 0.1672, 0.8328, 0.733], ["B", "1a", 0, 0, 0]], "relaxed_in": "r²SCAN", "starting_structure": "a calculated one from the Alexandria database"}, "ground_state": {"method": "r²SCAN", "program": "our DFT code", "energy_above_hull_meV_per_atom": 53, "magnetic_order": "none"}, "notes_on_the_results": {"notes": ["The remaining notes are on the crystal's structure and ground state.", "The crystal lies 53 meV per atom above another structure of this formula, one from Alexandria in space group R-3m."]}, "run_times": {"this_property": ["Our DFT code, r²SCAN single point with Bader charges (9 atoms, 750 k-points): 49 s on 4 vCPUs (Intel Xeon)."]}}